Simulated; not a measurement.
{"series": "Capture at the (-2/-3) level of N on a cation's site, in several hosts", "what_changes": "the host", "about": "These values are gathered from the members' own records, and the series may have further members that aren't given here. A pair of members is compared in the methods that have both. The methods disagree on it if two put it in opposite orders, each by more than any stated margin, and it's otherwise too close to tell if one is within that margin. Signs are counted likewise. A percentage is null where the mean size is within the margin. Agreement between methods doesn't show that they're right.", "quantities": [{"quantity": "the level above the valence band, in eV", "methods_and_checks": ["DFT, in supercells of 120 to 224 sites, with the screened hybrid HSE06, r²SCAN with 1/ε∞ of exact exchange (DD-r²SCAN), the middle-range hybrid HISS and plain r²SCAN. Each has its own band edges and its own curves, along the line between the two charges' minima. A small v is a vacancy. HSE06's levels passed their lab check, missing 55 measured ones, mostly in Si, Ge and GaN, by 0.13 eV on average (10% of the gap), while HISS's and r²SCAN's failed it. HSE06's differences within a host missed by 0.14 eV, nearly their own mean size, its only three in oxides were about 0.4 eV too shallow, and no gate oxide or silicon nitride was checked."], "members": [{"member": "N_Al in wurtzite AlN", "note": "Its own record has further notes.", "HSE06": 4.12, "DD-r²SCAN": 4.67, "HISS": 4.62, "r²SCAN": 3.56}, {"member": "N_Si in β-Si₃N₄", "note": "Its own record has further notes.", "HSE06": 3.88, "DD-r²SCAN": 4.52, "HISS": 4.5, "r²SCAN": 3.23}], "agreement": {"margin": 0.03, "all methods": {"on_each_member's_sign": {"agree": 2, "disagree": 0}, "on_each_pair's_order": {"agree": 1, "disagree": 0}}, "DD-r²SCAN against HSE06": {"on_each_member's_sign": {"agree": 2, "disagree": 0}, "on_each_pair's_order": {"agree": 1, "disagree": 0}, "mean_difference": 0.595, "mean_absolute_difference_as_percent_of_the_mean_size": 14.9, "mean_absolute_difference_in_changes_between_members_as_percent_of_their_mean_size": 37.5}, "HISS against HSE06": {"on_each_member's_sign": {"agree": 2, "disagree": 0}, "on_each_pair's_order": {"agree": 1, "disagree": 0}, "mean_difference": 0.56, "mean_absolute_difference_as_percent_of_the_mean_size": 14.0, "mean_absolute_difference_in_changes_between_members_as_percent_of_their_mean_size": 50.0}, "r²SCAN against HSE06": {"on_each_member's_sign": {"agree": 2, "disagree": 0}, "on_each_pair's_order": {"agree": 1, "disagree": 0}, "mean_difference": -0.605, "mean_absolute_difference_as_percent_of_the_mean_size": 15.1, "mean_absolute_difference_in_changes_between_members_as_percent_of_their_mean_size": 37.5}}}, {"quantity": "the mean of the two charges' relaxation energies, in eV", "methods_and_checks": ["DFT, in supercells of 120 to 224 sites, with the screened hybrid HSE06, r²SCAN with 1/ε∞ of exact exchange (DD-r²SCAN), the middle-range hybrid HISS and plain r²SCAN. Each has its own band edges and its own curves, along the line between the two charges' minima. A small v is a vacancy. These missed their lab check: 20 in HSE06, mostly in GaN, were too large by 0.17 eV on average (53% of their mean), as an offset and not a factor, though changes within a host were good to 28%."], "members": [{"member": "N_Al in wurtzite AlN", "note": "Its own record has further notes.", "HSE06": 1.42, "DD-r²SCAN": 1.53, "HISS": 1.62, "r²SCAN": 1.29}, {"member": "N_Si in β-Si₃N₄", "note": "Its own record has further notes.", "HSE06": 1.86, "DD-r²SCAN": 1.97, "HISS": 2.01, "r²SCAN": 1.68}], "agreement": {"margin": 0.03, "all methods": {"on_each_member's_sign": {"agree": 2, "disagree": 0}, "on_each_pair's_order": {"agree": 1, "disagree": 0}}, "DD-r²SCAN against HSE06": {"on_each_member's_sign": {"agree": 2, "disagree": 0}, "on_each_pair's_order": {"agree": 1, "disagree": 0}, "mean_difference": 0.11, "mean_absolute_difference_as_percent_of_the_mean_size": 6.7, "mean_absolute_difference_in_changes_between_members_as_percent_of_their_mean_size": 0.0}, "HISS against HSE06": {"on_each_member's_sign": {"agree": 2, "disagree": 0}, "on_each_pair's_order": {"agree": 1, "disagree": 0}, "mean_difference": 0.175, "mean_absolute_difference_as_percent_of_the_mean_size": 10.7, "mean_absolute_difference_in_changes_between_members_as_percent_of_their_mean_size": 11.4}, "r²SCAN against HSE06": {"on_each_member's_sign": {"agree": 2, "disagree": 0}, "on_each_pair's_order": {"agree": 1, "disagree": 0}, "mean_difference": -0.155, "mean_absolute_difference_as_percent_of_the_mean_size": 9.5, "mean_absolute_difference_in_changes_between_members_as_percent_of_their_mean_size": 11.4}}}, {"quantity": "the classical barrier to capturing an electron, in eV, where the level is in the gap and the curves give one under 2.5", "methods_and_checks": ["DFT, in supercells of 120 to 224 sites, with the screened hybrid HSE06, r²SCAN with 1/ε∞ of exact exchange (DD-r²SCAN), the middle-range hybrid HISS and plain r²SCAN. Each has its own band edges and its own curves, along the line between the two charges' minima. A small v is a vacancy. These missed their lab check: half of 16 in HSE06 were 0.12 to 2.3 eV where the measured activation energy is under 0.09, so a high one doesn't show that the real capture is slow."], "members": [{"member": "N_Al in wurtzite AlN", "note": "Its own record has further notes.", "HSE06": 0.0, "DD-r²SCAN": 0.03, "HISS": 0.02, "r²SCAN": 0.01}, {"member": "N_Si in β-Si₃N₄", "note": "Its own record has further notes.", "HSE06": 0.01, "HISS": 0.05, "r²SCAN": 0.0}]}]}